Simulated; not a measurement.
{"formula": "Ca2AlTiO6", "space_group": "C2/m", "property": "magnetic ground state among collinear orders", "method": {"name": "r²SCAN", "program": "dft", "known_error": "On oxides and halides that come out as metals without a U in our tests, it told rightly whether a magnet has a net moment or is an antiferromagnet in 25 of 44, and gave moments to 32 of 38 that have no magnetic order. Its competing phases and elements may have used any of our builds. Put on one zero, their energies agreed within 0.13 meV per atom in nine of ten, but about one magnetic run in fifty ended in another state."}, "notes": ["The moments are spins alone, and a site's is that within a sphere whose radius is about 0.4 of its atom's shortest bond.", "A label such as O1 counts that element's sites, in the structure's order.", "r²SCAN can give a metal moments that are too large, or that the real one lacks, and can choose the wrong order."], "caution": "Some of these results are doubtful; see the notes after them.", "values": {"magnetic_order": "ferromagnetic", "kind_of_order_is_decided_in_this_method": true, "net_moment_μB_per_formula_unit": 1.0, "magnetisation_T": 0.11, "site_moments_μB": {"Ti": -0.04, "O1": 0.16, "O2": 0.17}, "spin_polarisation_at_fermi_level_percent": -92, "whole_band_gap_of_the_insulating_spin_eV": 3.89, "list_of_orders": [{"order": "parallel spins", "energy_meV_per_magnetic_atom": 0}, {"order": "no moments", "energy_meV_per_magnetic_atom": 5.6}]}, "structure": {"cell": {"a": 9.235, "b": 5.338, "c": 5.355, "beta": 125.32}, "sites": [["Ca", "4i", 0.2507, 0, 0.7551], ["Al", "2a", 0, 0, 0], ["Ti", "2d", 0, 0.5, 0.5], ["O", "4i", 0.2462, 0, 0.3046], ["O", "8j", 0.0303, 0.2462, 0.7845]], "relaxed_in": "r²SCAN", "starting_structure": "a calculated one from the Alexandria database"}, "ground_state": {"method": "r²SCAN", "program": "dft", "energy_above_hull_meV_per_atom": 81}, "notes_on_the_results": {"notes": ["By their coarse meshes of k-points, the list's energies can be several meV off.", "The polarisation is averaged over about 0.1 eV, and is negative since it favours the minority spin.", "This is the lowest state found from seven collinear starts. The list's distances and energies, per O, are from rougher runs with fewer k-points, on the structure relaxed from parallel spins. With the two compared states relaxed and with the full k-points, the best other state lies 4.9 meV per O higher.", "It is a half-metal, with its gap in the majority spin. The polarisation's average reaches an edge of that gap, so the polarisation isn't a half-metal's 100% in the other spin, and the crystal may only be near one. The crystal's carriers and moments are those of holes in its anions' p bands. A functional without exact exchange spreads such holes too far, and so can a hybrid on the same symmetric structure. A real crystal would probably trap them, on single anions or in bonds between two, and not be a magnetic metal."]}}